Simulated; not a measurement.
{"formula": "BeZnGe2As4", "space_group": "I-42m", "property": "point defect", "of": {"defect": "Be on Zn's site"}, "method": {"name": "HSE06 supercell at one k-point, with the atoms held where r²SCAN left them after a search in PBEsol, and corrected for its size", "program": "VASP 6.6.1, with our DFT code for the band gap and the permittivities, and pydefect 0.10.1 for the correction", "known_error": "This sort of defect wasn't checked systematically, but donors' levels deeper than 0.1 eV were 0.3 eV from measured ones on average, and anion vacancies' 0.5 eV; those tests had no host whose gap r²SCAN closes."}, "notes": ["Charges from +2 to −2 were calculated, in a supercell of 48 atoms whose images lie 10.3 Å apart. There, at one mean-value k-point, away from Γ, VASP relaxed 15 defect structures with PBEsol, and then, with r²SCAN, the best at each charge that the defect held. A relaxation stops, often at its first step in the second functional, once it is predicted to gain under 4 meV more in the first or 8 meV in the second, and that gain is counted. One that runs out of steps may have up to 50 meV left. The size correction (after Kumagai and Oba) uses a static permittivity of 12.9 to 13.2 by axis, from our DFT code's perturbation theory with r²SCAN. That functional gives this crystal a direct gap of only 0.35 eV, so the permittivity is a rough one, from a coarse k-mesh that avoids the points of high symmetry.", "VASP then ran HSE06 on one of the defect's structures and on the perfect cell, with the atoms held. Those are the states that were stable in r²SCAN or might become so, and the hybrid hasn't tested any other charge. The valence-band top is the perfect cell's highest level, moved by r²SCAN's step from its k-point to the true top, and the gap of 0.5 eV is HSE06's by our DFT code.", "An electron that might trap itself beside it wasn't sought. Only the nearest neighbours are listed, so longer bonds may be left out."], "caution": "The crystal's structure or ground state is in some doubt; see the notes after the results.", "values": {"host_band_gap_eV": 0.46, "stable_charges": [0], "transition_levels": []}, "structure": {"cell": {"a": 5.536, "c": 10.987}, "sites": [["Be", "2a", 0, 0, 0], ["Zn", "2b", 0, 0, 0.5], ["Ge", "4d", 0, 0.5, 0.25], ["As", "8i", 0.2367, 0.2367, 0.1157]], "relaxed_in": "r²SCAN", "starting_structure": "a calculated one from the Alexandria database"}, "ground_state": {"method": "r²SCAN", "program": "our DFT code", "energy_above_hull_meV_per_atom": 15, "magnetic_order": "none"}, "notes_on_the_results": {"notes": ["The defect is neutral at every Fermi level, with no level found in the gap. No positive state was found to be stable in the gap. No negative state was found to be stable in the gap.", "Counting from the valence-band top, the study from r²SCAN's energies, in the same gap, has no level in the gap.", "At a charge of 0, it has 4 As at 2.28 Å, where Zn had 4 As at 2.42 Å.", "The remaining notes are on the crystal's structure and ground state.", "In r²SCAN, a gap as narrow as this crystal's is often half the real one, or less."]}, "run_times": {"this_property": ["Our DFT code, r²SCAN single point, 2 runs (8 atoms): 6 s (75 k-points) and 9 s (245 k-points) on 4 vCPUs (AMD EPYC).", "Our DFT code, r²SCAN single point with band energies, 4 runs (8 atoms, 147 k-points): from 8 s (bands at 7 k-points) to 17 s (bands at 90 k-points) on 4 vCPUs (AMD EPYC), summing to 41 s.", "Our DFT code, HSE06 single point with band energies, 2 runs (8 atoms, 5×5×5 k-mesh, bands at 3 k-points): 78 to 80 s each on 16 vCPUs (AMD EPYC).", "Our DFT code, r²SCAN DFPT permittivity and Born charges with their ground state (8 atoms, 75 k-points): 11 min on 4 vCPUs (AMD EPYC).", "Our DFT code, r²SCAN DFPT Γ-point phonons with their ground state (8 atoms, 75 k-points): 7.8 min on 16 vCPUs (AMD EPYC).", "pydefect, finite-size charge corrections, 12 runs: 2 to 4 s each on 4 vCPUs (AMD EPYC), summing to 40 s.", "Its runs, timed or not, include those on the perfect crystal, and the semilocal search for the defect's structures."]}}